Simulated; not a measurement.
{"formula": "Cs7Np3O6Cl12", "space_group": "I-43d", "property": "a calculation that gave no result", "of": {"calculation": "small strains"}, "method": {"name": "small strains, for the crystal as relaxed in r²SCAN+rVV10", "program": "The DFT code for the ground state"}, "notes": ["The remaining notes are on the crystal's structure and ground state.", "A partly filled 5f shell has several states in r²SCAN, and a calculation can end in one that is up to 0.1 eV per atom above the lowest, with another gap and another ranking of the magnetic orders.", "The ground state's moments on neptunium are the spins alone, without the orbital moments that spin–orbit coupling brings. The real moments on neptunium, and their order, may be quite different, or they may vanish.", "r²SCAN+rVV10 can give a metal moments that are too large, or that the real one lacks, and can choose the wrong order."], "caution": "The crystal's structure or ground state is in some doubt; see the notes after the results.", "structure": {"cell": {"a": 14.884}, "sites": [["Cs", "12a", 0.375, 0, 0.25], ["Cs", "16c", 0.1001, 0.1001, 0.1001], ["Np", "12b", 0.875, 0, 0.25], ["O", "24d", 0.7556, 0, 0.25], ["Cl", "48e", 0.0602, 0.4202, 0.8709]], "relaxed_in": "r²SCAN+rVV10", "starting_structure": "a calculated one from the Materials Project"}, "ground_state": {"method": "r²SCAN+rVV10", "program": "dft", "energy_above_hull_meV_per_atom": 0, "magnetic_order": "ferromagnetic", "kind_of_order_is_decided_in_this_method": false}, "notes_on_the_results": {"notes": ["A strained cell's electrons did not reach self-consistency.", "The remaining notes are on the crystal's structure and ground state.", "The magnetic order is undecided, since the lowest states are too close to rank with confidence.", "A distortion to a lower symmetry shifts atoms by up to 0.05 Å, which is averaged out in the structure that is given.", "The ground state's Fermi level lies less than 0.1 eV above a gap of about 0.6 eV, with 2 electrons between them for every 56 atoms, and about 0.1 eV below a gap of about 0.3 eV, with 6 holes between them for every 56 atoms. r²SCAN puts the filled 5f levels of neptunium too high and the empty ones too low, which can close a gap, and then makes its magnetic order unreliable. Such salts are usually insulators, so the real crystal may well have a gap."]}, "run_times": {"this_calculation": ["r²SCAN+rVV10 relaxation in a fixed cell for the elastic constants, with its SCF unconverged, 3 runs (56 atoms, 4×4×4 k-mesh, spin-polarised): 59 min to 2.4 h each on 16 vCPUs (AMD EPYC), summing to 4.7 h.", "r²SCAN+rVV10 relaxation in a fixed cell for the elastic constants, with its SCF unconverged, 7 runs (56 atoms, 4×4×4 k-mesh, spin-polarised): 35 to 73 min each on 32 vCPUs, summing to 5.9 h.", "Together these used 262 vCPU-hours."]}}